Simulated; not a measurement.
{"film": "organosilicate glass (SiCOH) with two methyl groups to three Si", "gas": "HCl", "method": "Plane-wave PAW DFT in VASP 6.6.1, at Γ, in fixed periodic cells with one neutral molecule or atom of the gas. The learned potential PET-MAD-S 1.6, with D3, proposed the sites and paths, and chose the optimiser's steps. Any structure here was then relaxed on r²SCAN+rVV10's own forces, with a cutoff of 400 eV and VASP's standard PAW datasets for most non-metals. Those settings also gave the vibrations, and leave multiple bonds such as N₂'s about 1% too long. Energies are single points at those structures, with more accurate datasets and a cutoff of 600 eV, in r²SCAN+rVV10, rev-vdW-DF2, PBE0-D3(BJ) and r²SCAN. The last lacks long-range dispersion, and any of them may prefer another site or path than the first's. Spin is assumed to be absent. Energies have no zero-point or thermal term, unless they say so.", "cells": "The film is modelled by 5 periodic cells, with no surface, which were chosen from 12 for a low energy and a wide gap. Each was built from chosen groups, with no dangling bond, by Wooten, Winer and Weaire's bond switching on our own rough springs, at a chosen 1.45 g/cm³, so its chemistry is assumed, and a deposited film has more defects. The learned potential PET-MAD-S 1.6 then relaxed each, with or without a brief anneal, and kept whichever of 50 or more local disturbances lowered it, and r²SCAN+rVV10 relaxed it to zero stress. This case tried 5 of them, with their atoms relaxed again in VASP.", "check_against_measurements": "This case has no verdict of its own. r²SCAN+rVV10's medians, with zero-point energy, were compared with measurements by marks that were set beforehand. For He, Ne, H₂, O₂, Ar and N₂ in plain, melt-quenched amorphous SiO₂ they're 0.07 eV from silica glass's heats of solution on average, and five bind too strongly. That passes the mark of 0.1 eV, but is 64% of their mean size, so it shows little more than that they're small. SiO₂ of ordinary density that was built by bond switching does the same.", "known_errors": "These are in r²SCAN+rVV10, with percentages of the values' mean size. A case's cells scatter by 0.12 eV (33%) on average, as a standard deviation, so a median of five is itself rough. In cells of 22 films, nearly all of light elements, eight k-points, relaxing at the final settings, or single points in a second code (our DFT code) each moved the value by at most 0.006 eV (under 2%) on average, as did eight copies of the cell with one molecule, in the learned potential. A harder search from another seed found a site more than 0.05 eV lower in 1 of 30 cells, by 0.38 eV (57% of that one).", "film_alone": {"atoms_in_a_cell": {"Si": 27, "C": 18, "O": 45, "H": 54}, "density_g_per_cm3": 1.61, "median_gap_at_Γ_eV": {"r²SCAN+rVV10": 6.12, "rev-vdW-DF2": 5.34, "PBE0-D3(BJ)": 7.88, "r²SCAN": 6.26}}, "definitions": "A cell's energy of solution is that of moving one molecule or atom from the vacuum to the lowest site found in that cell, and is negative where it binds. The gas has to stay whole, with no new covalent bond, though it may bind to a metal's ion, and H₂O, NH₃, HF and H₂ to any cation. The potential relaxed it from dozens of starts in each cell, and r²SCAN+rVV10 from the lowest few of those. A real film also has rare sites that cells so small lack, which could hold the first of a gas more tightly. The gas's vibrations are harmonic, with the film held. One whose force constant is negative or under 0.05 eV/Å² is listed as soft, and is raised to that wherever it's used. The film's strain energy is that of its atoms as they stand, with the gas taken away, minus the relaxed film's. Two of the film's atoms count as bonded up to 0.33 Å beyond their covalent radii's sum, but not a metal to a metal, Si or Ge, nor two cations that only share an edge. A bond is listed as broken or made only if their distance also changes by more than 0.5 Å.", "cells_with_a_value": 5, "free_gas_in_r²SCAN+rVV10": {"bonds_Å": [1.277], "wavenumbers_per_cm": [2950]}, "median_energy_of_solution_eV": {"r²SCAN+rVV10": -0.44, "rev-vdW-DF2": -0.41, "PBE0-D3(BJ)": -0.42, "r²SCAN": -0.24}, "methods_with_dispersion_agree": {"on_the_sign": true, "spread_eV": 0.03, "as_a_percent_of_r²SCAN+rVV10's": 7}, "r²SCAN+rVV10's_median_with_the_gas's_zero-point_energy_eV": -0.39, "by_cell": {"cell 1": {"energy_above_the_free_gas_eV": {"r²SCAN+rVV10": -0.4, "rev-vdW-DF2": -0.36, "PBE0-D3(BJ)": -0.38, "r²SCAN": -0.17}, "r²SCAN+rVV10": {"zero-point_energy_above_the_free_gas's_eV": 0.06, "gas's_wavenumbers_per_cm": [50, 90, 130, 440, 600, 2540], "gas's_bonds_Å": [1.307], "nearest_contacts_Å": "H···O 1.80, H···H 2.57, H···Si 2.72, H···Si 2.72, Cl···H 2.74, H···H 2.81", "gas's_Bader_charge": -0.02, "from_its_centre_to_the_untouched_film's_nearest_atom_Å": 2.67, "film's_largest_move_Å": "H 0.30", "film's_strain_energy_eV": 0.05, "film's_bonds_changed": "none", "gas's_atoms_from_its_centre_Å": "Cl -0.01 -0.03 0.00; H 0.42 1.20 0.06", "film's_atoms_within_4_Å_of_that_centre": "H -2.41 -0.80 -1.10; H 1.47 -1.81 -1.67; H 1.92 -1.95 1.12; H -2.24 0.10 2.01; O 0.60 2.95 0.48; H 1.05 0.82 2.77; H -0.47 2.48 -1.99; H -2.29 -2.43 -0.42; C -2.95 -1.56 -0.53; H -3.16 -1.14 0.45; O 3.39 0.28 -0.22; H -2.18 2.32 -1.53; C -1.33 3.01 -1.56; O 2.39 1.03 -2.56; C 2.53 -1.78 -1.96; Si -0.88 3.59 0.14; Si 3.27 -0.11 -1.79; O -1.87 3.02 1.29; C 1.13 1.86 3.09; H 0.40 -0.92 -3.66; Si 1.67 2.96 1.72; C 2.14 -2.65 1.93; H 1.22 -2.83 2.50; C -2.92 0.72 2.60"}}, "cell 2": {"energy_above_the_free_gas_eV": {"r²SCAN+rVV10": -0.44, "rev-vdW-DF2": -0.41, "PBE0-D3(BJ)": -0.42, "r²SCAN": -0.21}, "r²SCAN+rVV10": {"zero-point_energy_above_the_free_gas's_eV": 0.05, "gas's_wavenumbers_per_cm": [40, 80, 100, 370, 460, 2710], "gas's_bonds_Å": [1.295], "nearest_contacts_Å": "H···O 1.93, H···O 2.86, H···O 2.86, H···Si 2.93, H···H 2.98, H···Si 2.99", "gas's_Bader_charge": -0.01, "from_its_centre_to_the_untouched_film's_nearest_atom_Å": 3.13, "film's_largest_move_Å": "H 0.16", "film's_strain_energy_eV": 0.03, "film's_bonds_changed": "none", "gas's_atoms_from_its_centre_Å": "Cl 0.00 0.00 -0.04; H 0.04 -0.01 1.26", "film's_atoms_within_4_Å_of_that_centre": "H 0.86 2.86 1.08; O -0.06 -0.06 3.18; H -2.17 -1.96 -1.47; H -0.59 -2.52 -2.00; O -0.71 0.20 -3.23; O -2.85 1.71 0.48; O 2.96 -1.33 0.94; O 1.65 1.26 -2.76; O -1.32 2.11 2.62; O 1.14 -2.27 2.62; C -1.61 -2.32 -2.34; O 3.47 -0.01 -1.32; Si 2.24 -2.65 1.51; O 1.53 -3.47 0.30; Si 0.23 1.48 -3.51; H 1.57 -1.87 -2.93"}}, "cell 3": {"energy_above_the_free_gas_eV": {"r²SCAN+rVV10": -0.44, "rev-vdW-DF2": -0.41, "PBE0-D3(BJ)": -0.43, "r²SCAN": -0.24}, "r²SCAN+rVV10": {"zero-point_energy_above_the_free_gas's_eV": 0.05, "gas's_wavenumbers_per_cm": [40, 50, 100, 430, 540, 2600], "gas's_bonds_Å": [1.303], "nearest_contacts_Å": "H···O 1.85, H···H 2.72, H···H 2.84, H···Si 2.92, H···Si 2.94, H···C 2.95", "gas's_Bader_charge": -0.03, "from_its_centre_to_the_untouched_film's_nearest_atom_Å": 2.93, "film's_largest_move_Å": "H 0.86", "film's_strain_energy_eV": 0.06, "film's_bonds_changed": "none", "gas's_atoms_from_its_centre_Å": "Cl 0.00 -0.03 0.01; H -0.06 1.17 -0.48", "film's_atoms_within_4_Å_of_that_centre": "H 1.73 -2.46 0.35; O -0.13 2.92 -1.06; H 1.85 2.27 1.11; H 3.07 0.31 -0.74; H 0.33 2.56 1.97; H -3.17 -0.71 0.20; H 0.50 -2.83 -1.81; H 1.58 -1.69 -2.63; C 1.16 3.05 1.45; H 0.18 -2.02 3.04; O -1.23 -0.79 -3.37; H -1.26 -3.47 -0.03; H -0.71 1.34 3.43; H 2.81 0.63 2.41; H -3.04 -1.17 1.90; H 3.20 -2.06 -0.55; C 2.81 -2.62 0.30; C 0.91 -2.54 -2.79; O -1.06 1.82 -3.26; C -3.70 -0.73 1.16"}}, "cell 4": {"energy_above_the_free_gas_eV": {"r²SCAN+rVV10": -0.41, "rev-vdW-DF2": -0.41, "PBE0-D3(BJ)": -0.41, "r²SCAN": -0.24}, "r²SCAN+rVV10": {"zero-point_energy_above_the_free_gas's_eV": 0.05, "gas's_wavenumbers_per_cm": [30, 50, 90, 420, 540, 2630], "gas's_bonds_Å": [1.301], "nearest_contacts_Å": "H···O 1.91, H···H 2.69, H···H 2.69, H···Si 2.85, H···Si 2.95, H···C 3.00", "gas's_Bader_charge": -0.02, "from_its_centre_to_the_untouched_film's_nearest_atom_Å": 2.92, "film's_largest_move_Å": "H 0.13", "film's_strain_energy_eV": 0.03, "film's_bonds_changed": "none", "gas's_atoms_from_its_centre_Å": "Cl -0.01 0.01 -0.03; H 0.30 -0.49 1.13", "film's_atoms_within_4_Å_of_that_centre": "H -0.97 -2.80 0.58; H 3.08 0.59 0.13; O 0.63 -1.37 2.79; H 0.05 1.67 2.70; H -3.28 -0.16 0.99; H -1.44 0.85 3.20; H 2.79 2.20 0.80; H -3.16 1.40 -1.28; C -0.44 1.14 3.53; H 1.94 -2.01 -2.54; H 2.82 0.69 -2.46; C -0.91 -3.40 1.50; H 0.06 -0.50 -3.82; C 3.56 1.53 0.42; Si 0.59 -2.98 2.47"}}, "cell 5": {"energy_above_the_free_gas_eV": {"r²SCAN+rVV10": -0.54, "rev-vdW-DF2": -0.51, "PBE0-D3(BJ)": -0.51, "r²SCAN": -0.3}, "r²SCAN+rVV10": {"zero-point_energy_above_the_free_gas's_eV": 0.05, "gas's_wavenumbers_per_cm": [70, 90, 100, 420, 460, 2670], "gas's_bonds_Å": [1.3], "nearest_contacts_Å": "H···O 1.92, H···O 2.67, H···O 2.84, H···Si 2.88, Cl···H 2.89, Cl···H 2.91", "gas's_Bader_charge": 0.0, "from_its_centre_to_the_untouched_film's_nearest_atom_Å": 2.73, "film's_largest_move_Å": "H 0.23", "film's_strain_energy_eV": 0.03, "film's_bonds_changed": "none", "gas's_atoms_from_its_centre_Å": "Cl 0.02 0.02 -0.02; H -0.68 -0.65 0.85", "film's_atoms_within_4_Å_of_that_centre": "H -2.17 1.69 -0.89; H 1.35 -2.30 -1.17; H -1.34 -1.28 -2.32; H 1.27 2.79 0.80; O -1.65 -1.82 2.01; H 0.07 2.89 -1.47; H -0.16 1.71 -2.78; H -0.46 3.17 0.70; O 2.74 1.49 -1.44; O 2.71 -1.44 1.59; O -3.18 0.15 1.36; O 0.63 -3.00 1.76; C 0.36 2.63 -2.49; O 1.87 0.64 3.06; C 0.50 3.50 1.11; Si 2.11 -2.85 1.10; C 2.03 -3.03 -0.72; O 3.46 1.05 1.05; C -3.11 2.18 -0.62; Si 3.13 -0.02 2.24; H -3.00 -0.67 -2.40; C -2.28 -1.35 -2.88; H 1.21 -1.09 -3.58"}}}, "run_times": ["r²SCAN+rVV10 relaxation and vibrations of the free gas, in VASP (2 atoms): 303 s on 16 vCPUs (Intel Xeon).", "single points in r²SCAN+rVV10, then rev-vdW-DF2, then r²SCAN, then PBE0-D3(BJ), in VASP, 16 runs (2 to 146 atoms): 176 to 2,418 s each on 16 vCPUs (AMD EPYC, Intel Xeon).", "r²SCAN+rVV10 relaxation of the film alone, in VASP, 11 runs (144 atoms): 234 to 926 s each on 16 vCPUs (AMD EPYC, Intel Xeon).", "the search for sites and paths with the learned potential PET-MAD-S 1.6, 5 runs (146 atoms): 4,372 to 10,638 s each on 16 vCPUs (AMD EPYC, Intel Xeon).", "r²SCAN+rVV10 relaxation of the gas at a site, in VASP, 20 runs (146 atoms): 184 to 595 s each on 16 vCPUs (AMD EPYC, Intel Xeon).", "r²SCAN+rVV10 search for the saddle at a top, in VASP, 60 runs (146 atoms): 396 to 3,591 s each on 16 vCPUs (AMD EPYC, Intel Xeon).", "r²SCAN+rVV10 relaxations from both sides of the highest top, in VASP, 5 runs (146 atoms): 671 to 3,104 s each on 16 vCPUs (AMD EPYC, Intel Xeon).", "single points in r²SCAN+rVV10, in VASP, 10 runs (144 atoms): 264 to 693 s each on 16 vCPUs (AMD EPYC, Intel Xeon).", "r²SCAN+rVV10 vibrations of the gas in the held film, in VASP, 10 runs (146 atoms): 553 to 1,293 s each on 16 vCPUs (AMD EPYC, Intel Xeon)."]}